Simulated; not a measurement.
{"formula": "C14H11NO3S", "space_group": "P-1", "property": "band gap", "method": {"name": "HSE06, without phonons or spin–orbit coupling, but for the values that name the coupling", "program": "dft", "known_error": ""}, "notes": ["HSE06's band edges were sought on its k-mesh, at points where the ground state's bands lie at or near their edges, and where its own levels pointed to a narrower gap. So a place that symmetry doesn't fix is usually taken from those bands, and is only rough.", "Coordinates of k are in the reciprocal axes of the conventional cell."], "values": {"band_gap_eV": 3.37, "gap_type": "indirect", "valence_top_at": "zone-boundary point k = (0, 0.5, 0)", "conduction_bottom_at": "near k = (0.16, 0.21, 0.19)", "least_direct_gap_eV": 3.42, "least_direct_gap_at": "near k = (0.17, 0.39, 0.21)", "band_gap_with_spin_orbit_eV": 3.37}, "structure": {"cell": {"a": 6.591, "b": 7.912, "c": 11.845, "alpha": 78.74, "beta": 75.22, "gamma": 85.71}, "sites": [["C", "2i", 0.0183, 0.1664, 0.3716], ["C", "2i", 0.0226, 0.1121, 0.7279], ["C", "2i", 0.1571, 0.9054, 0.3096], ["C", "2i", 0.1663, 0.8513, 0.6619], ["C", "2i", 0.1811, 0.0453, 0.3606], ["C", "2i", 0.1822, 0.6011, 0.5794], ["C", "2i", 0.188, 0.9906, 0.7116], ["C", "2i", 0.2942, 0.491, 0.813], ["C", "2i", 0.3204, 0.7114, 0.6222], ["C", "2i", 0.3486, 0.7515, 0.0093], ["C", "2i", 0.3984, 0.3816, 0.8957], ["C", "2i", 0.3913, 0.6281, 0.1037], ["C", "2i", 0.4334, 0.6069, 0.7107], ["C", "2i", 0.4734, 0.1664, 0.0604], ["H", "2i", 0.0367, 0.2225, 0.7668], ["H", "2i", 0.1066, 0.3547, 0.4611], ["H", "2i", 0.194, 0.7794, 0.9933], ["H", "2i", 0.2816, 0.8073, 0.3003], ["H", "2i", 0.272, 0.5485, 0.1677], ["H", "2i", 0.3167, 0.0543, 0.395], ["H", "2i", 0.3323, 1.0085, 0.7355], ["H", "2i", 0.4597, 0.064, 0.1366], ["H", "2i", 0.4454, 0.4743, 0.3368], ["H", "2i", 0.4422, 0.3059, 0.5137], ["H", "2i", 0.4836, 0.3068, 0.2555], ["O", "2i", 0.1045, 0.4868, 0.8228], ["O", "2i", 0.2414, 0.4669, 0.5407], ["O", "2i", 0.4705, 0.7878, 0.518], ["N", "2i", 0.0035, 0.3163, 0.42], ["S", "2i", 0.2541, 0.2391, 0.0133]], "relaxed_in": "r²SCAN+rVV10", "starting_structure": "a measured one from the Crystallography Open Database"}, "ground_state": {"method": "r²SCAN+rVV10", "program": "dft", "energy_above_hull_meV_per_atom": 218, "band_gap_eV": 2.6, "magnetic_order": "none"}, "notes_on_the_results": {"notes": ["Spin–orbit coupling doesn't change the gap in r²SCAN on this structure, and so is taken not to change HSE06's."]}, "run_times": {"this_property": ["HSE06 single point with band energies (60 atoms, 18 k-points, bands at 8 k-points): 82 s on 32 vCPUs (Intel Xeon).", "r²SCAN single point, 2 runs (60 atoms): 12 s (18 k-points) and 30 s (72 k-points) on 16 vCPUs (Intel Xeon).", "r²SCAN single point with band energies, 3 runs (60 atoms, 18 k-points): from 19 s (bands at 30 k-points) to 53 s (bands at 108 k-points) on 16 vCPUs (Intel Xeon), summing to 95 s.", "r²SCAN+SOC single point with band energies (60 atoms, 18 k-points, with a search for the band edges over many further k-points): 51 s on 16 vCPUs (Intel Xeon).", "Together these used 94 vCPU-minutes.", "Of these, the runs added for a study of the band edges with spin–orbit coupling (methods run: r²SCAN, r²SCAN+SOC) used 50 vCPU-minutes.", "A calculation may also rest on runs that weren't added for it."]}}